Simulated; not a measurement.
{"formula": "NdMnB4", "space_group": "Pbam", "property": "orbital make-up of the electronic states", "method": {"name": "r²SCAN, with Löwdin's projections of the states", "program": "our DFT code", "known_error": "In our tests on 61 crystals, our DFT code and VASP agreed within 0.05 eV on a centre and 1 point on a share nine times in ten, but another choice of orbitals often changes a share by 10 to 60% of itself, and typically moves a centre by 0.1 eV, or by 0.3 for an early metal's d and 0.7 for a metal's p."}, "notes": ["Our DFT code projects the states on free atoms' orbitals, made orthogonal by Löwdin's method, and our own script averages over energy, so counts and shares are approximate.", "A shell's centre is the mean energy of the middle 80% of its filled states, over all its element's atoms, and its marks are the means around their 10% and 90% points. Its count includes its share of the bonds, so a formally empty shell has one too.", "Energies are from the Fermi level, and states are counted down to −12 eV, or −17 for Nd 5d and B 2p. A shell may have gaps between its marks, so its centre is a mean and needn't be a level. Weight in a distant band can pull a mark far out, and the centre too.", "Densities of states are of both spins, and are converged to about 5%, except beside narrow peaks and in dips. Those at the Fermi level are averaged over about 0.1 eV, so beside a steep edge they take in its tail.", "The rest of the states lies in shells that aren't named, such as most elements' outer s, or in no orbital, as between the atoms. Most metals' empty p shells aren't projected on, so their neighbours' counts and shares take in part of that weight.", "The d shell of Nd is wide enough to take in part of the neighbours' states, so its weight in the filled states and at the Fermi level can be too high.", "The remaining notes are on the crystal's structure and ground state.", "Nd is calculated as trivalent, with its 4f electrons held in the core, so their moment and levels are left out. Its PAW file is pslibrary's, regenerated with an added f projector that was set by agreement with VASP.", "r²SCAN can give a metal moments that are too large, or that the real one lacks, and can choose the wrong order."], "caution": "The crystal's structure or ground state is in some doubt; see the notes after the results.", "structure": {"cell": {"a": 6.058, "b": 11.755, "c": 3.536}, "sites": [["Nd", "4g", 0.1253, 0.1513, 0], ["Mn", "4g", 0.1314, 0.4147, 0], ["B", "4h", 0.0222, 0.688, 0.5], ["B", "4h", 0.111, 0.5455, 0.5], ["B", "4h", 0.1411, 0.9669, 0.5], ["B", "4h", 0.2198, 0.8168, 0.5]], "relaxed_in": "r²SCAN", "starting_structure": "a calculated one from the Materials Project"}, "values": {"filled_shells": {"Nd 5d": {"electrons_per_atom": 2.2, "centre_eV": -3.82, "lower_mark_eV": -9.1, "upper_mark_eV": -0.8}, "Mn 3d": {"electrons_per_atom": 5.6, "centre_eV": -2.65, "lower_mark_eV": -5.1, "upper_mark_eV": -0.7}, "B 2p": {"electrons_per_atom": 2.5, "centre_eV": -4.08, "lower_mark_eV": -8.8, "upper_mark_eV": -1.6}}, "states_at_the_fermi_level_per_eV_per_atom": 0.26, "mean_states_per_eV_per_atom_in_ranges_from_the_fermi_level": {"−1.5 to 0 eV": 0.28, "−0.3 to 0 eV": 0.27, "0 to 0.3 eV": 0.22, "0 to 1.5 eV": 0.31}, "shares_at_the_fermi_level_percent": {"Mn 3d": 49, "B 2p": 31, "Nd 5d": 15, "the rest": 5}, "states_at_the_fermi_level_per_eV_per_atom_of_its_element": {"Nd 5d": 0.23, "Mn 3d": 0.75, "B 2p": 0.12}}, "ground_state": {"method": "r²SCAN", "program": "our DFT code", "energy_above_hull_meV_per_atom": 36, "magnetic_order_without_4f_moments": "antiferromagnetic"}, "notes_on_the_results": {"notes": ["Within 1.5 eV of the Fermi level the density of states, per eV and atom and averaged over about 0.1 eV, is highest (0.51) at the upper end of that range. Within 1.5 eV of the Fermi level it is lowest (0.21) at +0.30 eV.", "The remaining notes are on the crystal's structure and ground state.", "Learned potentials relaxed some other structures of this formula and put them higher, and DFT didn't calculate them, so one may still be lower."]}, "run_times": {"this_property": ["Our DFT code, r²SCAN single point with density of states (48 atoms, 120 k-points, 684-point k-mesh for the density of states, spin-polarised): 4.0 min on 16 vCPUs (AMD EPYC)."]}}